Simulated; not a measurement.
{"formula": "Y2Pd2Zn15", "space_group": "R-3m", "property": "plasma frequency and Fermi velocity", "method": {"name": "r²SCAN", "program": "The DFT code and BoltzTraP2 26.3.1", "known_error": "In our tests on 28 metals, its plasma frequencies missed the measured ones by 13% in the median and were mostly too high, most of all in the magnets Fe and FeSn, at 1.7 and 2.6 times the measured."}, "notes": ["BoltzTraP2 interpolated the bands from 3984 irreducible k-points. The sums over the Fermi surface are at 300 K, without spin–orbit coupling. The plasma frequency is Drude's, unscreened. All electrons are taken to have one mean free path λ, which isn't calculated. Correlations that make electrons heavier are left out."], "values": {"plasma_frequency_eV": 4.35, "rms_fermi_velocity_1e5_m_per_s": 5.75, "resistivity_times_mean_free_path_1e-16_ohm_m2": 16.1, "lowest_plasma_frequency_eV": 3.85, "highest_plasma_frequency_eV": 5.22, "resistivity_times_mean_free_path_along_best_axis_1e-16_ohm_m2": 11.6, "resistivity_times_mean_free_path_along_worst_axis_1e-16_ohm_m2": 20.0}, "structure": {"cell": {"a": 8.898, "c": 12.893}, "sites": [["Y", "6c", 0, 0, 0.3384], ["Pd", "6c", 0, 0, 0.1099], ["Zn", "9d", 0.5, 0, 0.5], ["Zn", "18f", 0.2888, 0, 0], ["Zn", "18h", 0.1636, 0.8364, 0.4862]], "relaxed_in": "r²SCAN", "starting_structure": "a calculated one from the Alexandria database"}, "ground_state": {"method": "r²SCAN", "program": "dft", "energy_above_hull_meV_per_atom": 6, "magnetic_order": "none"}, "notes_on_the_results": {"notes": ["The plasma frequency is 3.85 eV in the ab plane and 5.22 along c, with a root mean square of 4.35. On their own k-mesh, these sums have 0.34 states per eV and atom at the Fermi level.", "The resistivity times λ is 20.0 × 10⁻¹⁶ Ω m² in the ab plane and 11.6 along c, with a harmonic mean of 16.1."]}, "run_times": {"this_property": ["r²SCAN single point with band energies, 14 runs (19 atoms, 175 k-points): from 20 s (bands at 44 k-points) to 2.6 min (bands at 1,328 k-points) on 16 vCPUs, summing to 17 min.", "BoltzTraP2, band interpolation and Boltzmann transport, 5 runs (19 atoms, 7 bands): from 3 s (44 irreducible k-points) to 14 s (1,572 irreducible k-points) on 4 vCPUs (AMD EPYC), summing to 32 s.", "BoltzTraP2, band interpolation and Boltzmann transport (19 atoms, 7 bands, 3,984 irreducible k-points): 55 s on 32 vCPUs (Intel Xeon).", "Together these used 5.2 vCPU-hours."]}}